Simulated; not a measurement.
{"formula": "LiTl2ScF6", "space_group": "Fm-3m", "property": "electric field gradients and quadrupole couplings", "method": {"name": "r²SCAN", "program": "dft", "known_error": "In our tests on 74 crystals, 83 quadrupole couplings of various elements lay typically 10% from the measured ones, and within 25% four times in five, though small ones can be far off."}, "notes": ["The gradients are for atoms at rest. Vzz is the tensor's principal value of largest size.", "Spin–orbit coupling is left out, which can move the gradients at and beside Tl. In our tests it moved some heavy elements' by next to nothing, and Bi's in Bi₂Se₃ by over half.", "The remaining notes are on the crystal's structure and ground state.", "The gap of a halide in r²SCAN is typically 25 to 35% too narrow, by our tests.", "With spin–orbit coupling a gap in r²SCAN is usually too narrow, so it needn't be nearer the real one than the gap without."], "values": {"sites": {"Li": {"Vzz_1e21_V_per_m2": 0.0}, "Tl": {"Vzz_1e21_V_per_m2": 0.0}, "Sc": {"Vzz_1e21_V_per_m2": 0.0}, "F": {"Vzz_1e21_V_per_m2": 2.53, "asymmetry": 0.0, "Vzz_axis": "along ⟨100⟩ (along its bonds to Li and Sc)"}}}, "structure": {"cell": {"a": 8.334}, "sites": [["Li", "4a", 0, 0, 0], ["Tl", "8c", 0.25, 0.25, 0.25], ["Sc", "4b", 0.5, 0.5, 0.5], ["F", "24e", 0.2563, 0, 0]], "relaxed_in": "r²SCAN", "starting_structure": "a calculated one from the Alexandria database"}, "ground_state": {"method": "r²SCAN", "program": "dft", "energy_above_hull_meV_per_atom": 0, "magnetic_order": "none"}, "notes_on_the_results": {"notes": ["Among the atoms of F, Vzz lies along 3 different directions.", "By Löwdin's projections, F's p orbital along the axis of Vzz holds 1.87 electrons, and the two across it 1.89 each on average. These counts move charge from anions to cations, so they compare only between sites with like neighbours, and to about 0.03 electron. In our tests an imbalance of under 0.2 electron followed the gradient poorly."]}, "run_times": {"this_property": ["r²SCAN single point with electric field gradients (10 atoms, 7×7×7 k-mesh): 8 s on 4 vCPUs (Intel Xeon).", "r²SCAN single point (10 atoms, 7×7×7 k-mesh): 12 s on 4 vCPUs (Intel Xeon).", "Together these used 80 vCPU-seconds."]}}